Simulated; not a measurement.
{"material": "amorphous SiO₂/largely crystalline HfO₂ with an oxide layer of 75% Sn and 25% Ga", "family": "dipole layers between amorphous silica and largely crystalline hafnia", "design": {"dopant": "Sn", "codopant": "Ga", "share": 25}, "added_cations_1e14_per_cm2": {"Ga": 1.81, "Sn": 5.44}, "method": "Learned potentials made this structure. NEP89 quenched the two films, and PET-MAD relaxed them, and then, with every mass set to 25 u, melted the middle of the stack at 5000 K, held it at 3200 K for 4.5 ps, cooled it to 1400 K in 9 ps and then to 100 K, and relaxed it. r²SCAN at 500 eV (PAW, Γ point, dipole correction) then relaxed it for up to 12 steps, towards 0.12 eV/Å. Atoms tagged 0 stayed where the potentials put them, and those tagged 2 moved as one body. The undoped stacks' and crystalline oxides' values were calculated beforehand in the DFT code, with the same PAW files. A threshold shift is the vacuum step of a blank, which is the same stack with a layer of HfO₂, less this stack's.", "check_against_measurements": "This method missed its check: for six elements, differences between mean shifts were 0.32 V off, where 0.25 was allowed and predicting no change gives 0.44. That supports a large change's direction, and not its size. The other quantities are unchecked. No measured shift was compared for Ga. No measured shift was compared for Sn.", "limits": "There is no silicon channel, gate metal or fixed charge, and the layer was put at the interface by hand. The potentials have no explicit long-range electrostatics. PET-MAD's energies favour large dipoles more than r²SCAN's do, so it probably exaggerates differences between layers. The slab's free faces can set its gap. The melt's height is fixed by an assumed volume for each oxide, which the added thickness mostly repeats.", "note": "This is one small glass. Its step scatters from glass to glass by 0.6 to 1.2 V, depending on the layer, so only the mean of many is a prediction. A state's shares are as the DFT code divides it among the atoms, and another division would give other shares.", "zero_of_the_shifts": "The blank only adds HfO₂ to HfO₂, which should shift nothing, yet its vacuum step lies 0.26 ± 0.05 V from that of the stack with no layer, for an unknown cause. So the zero of these shifts is unsure by about that much, and those from the blank were mostly more negative than the measured ones.", "threshold_shift_of_all_cells_V": {"mean": 0.114, "standard_error": 0.069, "cells": 120, "mean_from_the_stack_with_no_layer": 0.375}, "left_out_of_the_mean_because": "the gap was under 0.2 eV", "r2SCAN": {"vacuum_step_hafnia_less_silica_eV": -1.168, "slab_gap_eV": 0.036, "highest_filled_state_shares": {"O": 0.94, "Si": 0.0, "Hf": 0.04, "Ga": 0.0, "Sn": 0.02}, "lowest_empty_state_shares": {"O": 0.65, "Si": 0.01, "Hf": 0.02, "Ga": 0.0, "Sn": 0.32}, "threshold_shift_V": -0.755, "largest_force_left_eV_per_angstrom": 0.11, "dopants": {"Ga": {"effective_coordination_number": 3.83, "oxygen_bond_angstrom": 1.853, "share_of_its_oxygens_on_Si": 0.62, "share_of_its_oxygens_on_Hf": 0.25}, "Sn": {"effective_coordination_number": 4.48, "oxygen_bond_angstrom": 2.024, "share_of_its_oxygens_on_Si": 0.4, "share_of_its_oxygens_on_Hf": 0.68}}, "Si_O_Si_bridges": 42, "oxygens_on_one_Si": 13, "O_O_bonds": 0}, "structure_from_the_learned_potentials": {"cell_angstrom": [10.5, 10.5, 29.0], "elements": "O O O O O Si O Si O O O O Si O Si O Si O Si O O O O Si O Si Si Si O Si O O O Si O Si Si O Si Si O O Si O O Si O Si O O O O O O O Si Si O O O O Si O O O O O O Si O O Si O O O O Hf O Hf Hf Hf Hf O O O O O O O Hf O O O O O O Hf O Hf Hf O O O O O O Hf O O O O Hf O Hf O O O Hf O Hf O O O O Hf O O O O O Hf Hf Hf O O Hf Hf O O Hf O Hf Hf Hf O O O O Ga O Sn Sn O Ga O O Sn Sn O O O O Sn O Sn O O", "tags": "11101000101010011001111111101001000111111101001000110011101000000100001011211122222121222121112122121111212211212121222222112212221211111211211211111111111111111111111", "positions_angstrom": [[3.545, 2.109, 9.77], [2.398, 7.622, 9.62], [5.468, 6.894, 10.711], [7.817, 4.798, 7.85], [0.197, 5.454, 18.157], [1.522, 1.25, 6.099], [5.402, 3.393, 7.593], [4.64, 0.647, 6.23], [9.233, 0.24, 14.086], [2.52, 8.545, 5.279], [4.182, 4.775, 9.62], [1.077, 5.396, 6.58], [4.154, 0.682, 9.249], [9.558, 6.74, 7.811], [8.636, 4.002, 6.693], [9.212, 1.371, 9.182], [2.1, 7.35, 11.184], [3.071, 0.876, 5.985], [10.462, 2.067, 8.452], [7.144, 8.922, 10.804], [2.242, 8.78, 11.891], [7.537, 6.89, 9.27], [2.126, 3.588, 11.714], [2.401, 6.374, 14.909], [8.108, 6.532, 11.719], [2.425, 10.244, 12.583], [6.371, 10.318, 10.981], [1.106, 8.886, 5.996], [2.168, 8.022, 14.73], [4.436, 5.568, 5.598], [0.708, 10.421, 5.536], [0.862, 2.587, 9.726], [4.964, 9.688, 5.596], [10.241, 6.297, 6.391], [1.336, 2.779, 5.493], [8.026, 0.972, 13.289], [4.552, 5.573, 10.996], [7.896, 3.36, 10.68], [2.152, 2.338, 10.706], [8.285, 1.801, 10.447], [3.165, 6.204, 11.607], [9.593, 5.311, 9.939], [2.011, 4.146, 6.126], [2.134, 0.926, 11.532], [1.316, 8.785, 7.623], [4.153, 4.334, 8.077], [9.67, 4.75, 12.502], [5.995, 3.208, 6.068], [0.04, 7.7, 5.613], [4.352, 5.691, 7.218], [3.848, 5.818, 14.452], [8.811, 1.1, 11.796], [7.597, 3.036, 5.963], [9.241, 5.176, 5.724], [2.847, 10.258, 9.05], [9.713, 5.944, 11.421], [6.998, 7.337, 10.702], [9.753, 3.099, 7.434], [6.905, 1.027, 10.08], [5.626, 4.54, 5.204], [3.855, 8.33, 7.518], [4.02, 8.399, 5.888], [4.667, 7.1, 5.152], [5.421, 1.825, 5.464], [1.115, 1.322, 7.644], [4.842, 10.315, 10.477], [2.792, 3.655, 7.479], [5.012, 0.698, 7.814], [2.661, 8.774, 8.54], [3.067, 4.83, 5.084], [5.497, 4.668, 11.947], [8.626, 5.834, 8.779], [4.717, 9.386, 15.868], [5.813, 3.15, 19.615], [2.287, 1.971, 23.915], [2.902, 2.785, 19.086], [4.184, 9.56, 19.749], [4.044, 5.376, 18.2], [7.537, 8.368, 23.488], [2.285, 5.782, 22.393], [0.536, 8.37, 23.491], [0.537, 3.118, 23.49], [7.537, 6.895, 22.1], [9.241, 0.341, 20.291], [0.536, 9.62, 21.906], [0.786, 7.92, 18.804], [0.537, 1.647, 22.1], [5.788, 7.223, 23.914], [0.537, 4.37, 21.908], [5.526, 6.768, 18.382], [9.284, 9.662, 23.861], [3.802, 10.249, 13.465], [2.435, 5.57, 20.242], [10.354, 9.656, 15.982], [9.286, 1.971, 23.914], [0.55, 2.626, 13.993], [4.037, 8.368, 23.491], [7.536, 1.646, 22.1], [7.69, 9.608, 19.677], [5.786, 5.782, 22.392], [5.808, 6.838, 16.486], [4.138, 0.491, 18.242], [5.695, 5.603, 20.257], [5.99, 8.418, 19.504], [2.286, 7.222, 23.916], [7.579, 8.774, 15.173], [5.786, 0.533, 22.39], [9.286, 7.221, 23.916], [6.064, 2.771, 16.812], [9.202, 8.295, 20.267], [4.034, 4.368, 21.909], [9.353, 6.952, 18.797], [7.536, 9.619, 21.904], [2.135, 6.441, 18.4], [4.035, 9.618, 21.907], [5.844, 0.356, 20.23], [2.284, 9.663, 23.864], [2.286, 0.533, 22.391], [0.537, 6.896, 22.101], [9.286, 0.534, 22.389], [5.786, 1.972, 23.915], [5.786, 4.414, 23.866], [7.501, 5.986, 18.413], [9.12, 5.628, 20.336], [7.536, 3.118, 23.491], [4.037, 1.646, 22.101], [1.313, 5.638, 13.967], [4.036, 6.895, 22.104], [7.534, 4.369, 21.907], [2.283, 4.413, 23.867], [7.525, 4.481, 19.791], [9.287, 5.782, 22.391], [8.42, 10.088, 16.332], [6.903, 4.832, 14.271], [9.083, 1.751, 16.231], [0.389, 9.669, 19.797], [3.975, 4.229, 19.818], [9.286, 4.412, 23.864], [3.614, 7.923, 18.721], [0.42, 1.198, 15.25], [5.787, 9.664, 23.864], [10.0, 3.689, 17.466], [7.529, 2.962, 15.557], [4.036, 3.118, 23.492], [2.332, 10.345, 20.251], [8.816, 4.348, 16.112], [1.068, 2.633, 16.785], [6.623, 0.147, 12.592], [3.064, 9.608, 15.188], [2.136, 6.145, 16.468], [5.918, 9.579, 14.345], [5.842, 1.596, 18.399], [8.659, 3.205, 18.82], [0.999, 4.088, 13.099], [0.532, 6.87, 11.431], [7.751, 2.611, 13.483], [5.694, 6.385, 14.632], [10.422, 8.656, 14.148], [7.289, 0.331, 17.996], [2.303, 0.566, 16.013], [1.28, 10.315, 13.747], [5.769, 7.844, 13.324], [7.44, 4.284, 12.396], [7.009, 0.82, 14.875], [2.272, 1.375, 17.881], [0.62, 0.446, 18.333], [8.516, 8.69, 17.923]]}, "structure_after_r2SCAN": {"cell_angstrom": [10.5, 10.5, 29.0], "elements": "O O O O O Si O Si O O O O Si O Si O Si O Si O O O O Si O Si Si Si O Si O O O Si O Si Si O Si Si O O Si O O Si O Si O O O O O O O Si Si O O O O Si O O O O O O Si O O Si O O O O Hf O Hf Hf Hf Hf O O O O O O O Hf O O O O O O Hf O Hf Hf O O O O O O Hf O O O O Hf O Hf O O O Hf O Hf O O O O Hf O O O O O Hf Hf Hf O O Hf Hf O O Hf O Hf Hf Hf O O O O Ga O Sn Sn O Ga O O Sn Sn O O O O Sn O Sn O O", "tags": "11101000101010011001111111101001000111111101001000110011101000000100001011211122222121222121112122121111212211212121222222112212221211111211211211111111111111111111111", "positions_angstrom": [[3.553, 2.076, 9.831], [2.379, 7.636, 9.646], [5.464, 6.817, 10.792], [7.817, 4.798, 7.85], [0.187, 5.177, 18.271], [1.522, 1.25, 6.099], [5.402, 3.393, 7.593], [4.64, 0.647, 6.23], [9.234, 0.016, 14.106], [2.52, 8.545, 5.279], [4.163, 4.748, 9.631], [1.077, 5.396, 6.58], [4.165, 0.668, 9.255], [9.558, 6.74, 7.811], [8.636, 4.002, 6.693], [9.24, 1.368, 9.23], [2.06, 7.292, 11.187], [3.071, 0.876, 5.985], [10.462, 2.067, 8.452], [7.131, 8.838, 10.879], [2.132, 8.706, 11.959], [7.536, 6.86, 9.319], [2.093, 3.482, 11.815], [2.333, 6.308, 15.008], [8.101, 6.423, 11.76], [2.397, 10.19, 12.573], [6.373, 10.244, 11.014], [1.106, 8.886, 5.996], [2.008, 7.977, 14.768], [4.436, 5.568, 5.598], [0.708, 10.421, 5.536], [0.878, 2.589, 9.729], [4.964, 9.688, 5.596], [10.241, 6.297, 6.391], [1.336, 2.779, 5.493], [8.034, 0.85, 13.329], [4.528, 5.502, 11.027], [7.891, 3.279, 10.787], [2.139, 2.294, 10.726], [8.32, 1.737, 10.511], [3.128, 6.148, 11.614], [9.581, 5.258, 9.934], [2.011, 4.146, 6.126], [2.083, 0.852, 11.523], [1.316, 8.785, 7.623], [4.153, 4.334, 8.077], [9.668, 4.644, 12.524], [5.995, 3.208, 6.068], [0.04, 7.7, 5.613], [4.352, 5.691, 7.218], [3.797, 5.88, 14.494], [8.846, 1.022, 11.866], [7.597, 3.036, 5.963], [9.241, 5.176, 5.724], [2.854, 10.252, 9.061], [9.686, 5.832, 11.432], [6.993, 7.253, 10.762], [9.753, 3.099, 7.434], [6.961, 0.938, 10.138], [5.626, 4.54, 5.204], [3.855, 8.33, 7.518], [4.02, 8.399, 5.888], [4.667, 7.1, 5.152], [5.421, 1.825, 5.464], [1.115, 1.322, 7.644], [4.856, 10.284, 10.482], [2.792, 3.655, 7.479], [5.012, 0.698, 7.814], [2.661, 8.774, 8.54], [3.067, 4.83, 5.084], [5.458, 4.551, 11.963], [8.626, 5.834, 8.779], [4.714, 9.071, 15.804], [5.803, 2.88, 19.782], [2.268, 1.671, 24.104], [2.966, 2.459, 19.212], [4.163, 9.266, 19.944], [4.006, 5.086, 18.367], [7.518, 8.069, 23.677], [2.266, 5.483, 22.582], [0.517, 8.07, 23.68], [0.518, 2.818, 23.68], [7.518, 6.596, 22.289], [9.243, 0.055, 20.451], [0.517, 9.32, 22.095], [0.782, 7.605, 19.05], [0.518, 1.347, 22.29], [5.768, 6.924, 24.104], [0.518, 4.07, 22.097], [5.501, 6.48, 18.587], [9.265, 9.363, 24.051], [3.759, 10.162, 13.46], [2.4, 5.258, 20.409], [10.422, 9.534, 16.096], [9.266, 1.671, 24.103], [0.507, 2.606, 14.167], [4.018, 8.069, 23.681], [7.516, 1.346, 22.289], [7.661, 9.341, 19.885], [5.766, 5.482, 22.582], [5.815, 6.558, 16.68], [4.125, 0.148, 18.364], [5.66, 5.317, 20.429], [5.984, 8.151, 19.658], [2.267, 6.922, 24.106], [7.644, 8.595, 15.396], [5.766, 0.233, 22.579], [9.267, 6.922, 24.105], [6.029, 2.44, 16.956], [9.157, 8.002, 20.471], [4.015, 4.068, 22.098], [9.352, 6.659, 19.004], [7.517, 9.32, 22.094], [2.128, 6.159, 18.565], [4.015, 9.319, 22.096], [5.818, 0.081, 20.397], [2.265, 9.364, 24.054], [2.266, 0.234, 22.58], [0.517, 6.597, 22.29], [9.267, 0.234, 22.578], [5.767, 1.673, 24.104], [5.766, 4.114, 24.056], [7.494, 5.736, 18.629], [9.137, 5.323, 20.516], [7.517, 2.818, 23.68], [4.017, 1.346, 22.291], [1.244, 5.551, 14.092], [4.017, 6.595, 22.293], [7.515, 4.069, 22.096], [2.264, 4.113, 24.057], [7.502, 4.212, 19.994], [9.267, 5.483, 22.581], [8.444, 9.896, 16.601], [6.805, 4.658, 14.374], [9.068, 1.535, 16.329], [0.363, 9.356, 19.989], [3.954, 3.95, 20.007], [9.266, 4.112, 24.053], [3.601, 7.625, 18.94], [0.443, 1.166, 15.381], [5.768, 9.364, 24.053], [9.908, 3.435, 17.645], [7.438, 2.771, 15.666], [4.017, 2.818, 23.681], [2.302, 10.079, 20.407], [8.692, 4.114, 16.317], [1.025, 2.375, 17.016], [6.634, 0.041, 12.644], [3.112, 9.552, 15.167], [2.146, 6.153, 16.582], [6.057, 9.401, 14.424], [5.785, 1.325, 18.588], [8.615, 2.926, 19.007], [0.943, 4.016, 13.157], [0.489, 6.8, 11.488], [7.754, 2.481, 13.58], [5.676, 6.274, 14.799], [10.553, 8.725, 14.281], [7.252, 0.074, 18.172], [2.344, 0.447, 16.074], [1.252, 10.306, 13.771], [5.942, 7.668, 13.435], [7.376, 4.167, 12.486], [7.043, 0.645, 14.943], [2.276, 1.065, 18.036], [0.646, 0.048, 18.413], [8.64, 8.509, 18.121]]}, "run_times": ["melt and quench of 2 cells with the learned potential PET-MAD, 64 runs (167 atoms): 2,105 to 6,058 s each on 4 vCPUs (AMD EPYC, Intel Xeon).", "r²SCAN relaxation, 128 runs (167 atoms): 113 to 1,350 s each on 16 vCPUs (AMD EPYC, Intel Xeon).", "HSE06 single point, 4 runs (167 atoms): 551 to 1,048 s each on 16 vCPUs (Intel Xeon)."]}